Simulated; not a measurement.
{"formula": "MgTaIr2", "space_group": "Pmmm", "property": "Bader charges", "method": {"name": "r²SCAN, with Bader's analysis of the density", "program": "our DFT code", "known_error": "In our tests on over 100 crystals, our DFT code's and VASP's mean charges of an element differed by 0.01 e in the median, and by about 0.3 e at most, in perchlorates, where our DFT code's match a calculation with all the electrons."}, "notes": ["A Bader charge is not an oxidation state: in a salt it's usually smaller, and in an alloy it also counts how the atoms share the space.", "Our own script averages the atoms' charges, and gives any maximum of the density on a bond between two like atoms of a non-metal or metalloid to those atoms.", "Electrons between the atoms, as in an electride, count as an atom's unless the density has a maximum there.", "The values leave out spin–orbit coupling."], "caution": "The crystal's structure or ground state is in some doubt; see the notes after the results.", "values": {"mean_charges_e": {"Mg": 1.61, "Ta": 1.59, "Ir": -1.6}, "mean_basin_volumes_Å3": {"Mg": 5.0, "Ta": 12.2, "Ir": 22.4}}, "structure": {"cell": {"a": 2.98, "b": 3.459, "c": 6.022}, "sites": [["Mg", "1a", 0, 0, 0], ["Ta", "1c", 0, 0, 0.5], ["Ir", "2t", 0.5, 0.5, 0.2537]], "relaxed_in": "r²SCAN", "starting_structure": "a calculated one from the Alexandria database"}, "ground_state": {"method": "r²SCAN", "program": "our DFT code", "energy_above_hull_meV_per_atom": 52, "magnetic_order": "none"}, "notes_on_the_results": {"notes": ["The remaining notes are on the crystal's structure and ground state.", "The crystal lies 52 meV per atom above another structure of this formula, one from OQMD in space group I4/mmm."]}, "run_times": {"this_property": ["Our DFT code, r²SCAN single point with Bader charges (4 atoms, 3,328 k-points): 30 s on 4 vCPUs (Intel Xeon)."]}}